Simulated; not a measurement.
{"formula": "Ti12AuIn3", "space_group": "P4/mmm", "property": "a calculation that gave no result", "of": {"calculation": "magnetocrystalline anisotropy", "settings": {"functional": "r2SCAN", "self-consistent": false}}, "method": {"name": "magnetocrystalline anisotropy, for the crystal as relaxed in r²SCAN", "program": "dft"}, "notes": ["The remaining notes are on the crystal's structure and ground state.", "r²SCAN can give a metal moments that are too large, or that the real one lacks, and can choose the wrong order."], "caution": "The crystal's structure or ground state is in some doubt; see the notes after the results.", "structure": {"cell": {"a": 4.199, "c": 16.58}, "sites": [["Ti", "1a", 0, 0, 0], ["Ti", "1b", 0, 0, 0.5], ["Ti", "2g", 0, 0, 0.2439], ["Ti", "4i", 0, 0.5, 0.1177], ["Ti", "4i", 0, 0.5, 0.372], ["Au", "1c", 0.5, 0.5, 0], ["In", "1d", 0.5, 0.5, 0.5], ["In", "2h", 0.5, 0.5, 0.2455]], "relaxed_in": "r²SCAN", "starting_structure": "a calculated one from the Alexandria database"}, "ground_state": {"method": "r²SCAN", "program": "dft", "energy_above_hull_meV_per_atom": 31, "magnetic_order": "ferromagnetic"}, "notes_on_the_results": {"notes": ["The anisotropy is not settled, since the spins' response to spin–orbit coupling could not be solved.", "The remaining notes are on the crystal's structure and ground state.", "A further run with spin–orbit coupling ended with markedly other moments than the ground state's, which may or may not be the coupling's doing."]}, "run_times": {"this_calculation": ["r²SCAN single point with force-theorem magnetic anisotropy, stopped by an error (16 atoms, 243 k-points, spin-polarised): 3.2 min on 16 vCPUs (Intel Xeon)."]}}